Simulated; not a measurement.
{"formula": "La3Cu2In7", "space_group": "R-3m", "property": "electric field gradients and quadrupole couplings", "method": {"name": "r²SCAN", "program": "dft", "known_error": "In our tests on 74 crystals, 83 quadrupole couplings of various elements lay typically 10% from the measured ones, and within 25% four times in five, though small ones can be far off."}, "notes": ["The gradients are for atoms at rest. Vzz is the tensor's principal value of largest size. A coupling is the size of eQVzz/h, for the isotope's tabulated quadrupole moment Q (Stone, IAEA, INDC(NDS)-0833, 2021). A site's number counts its element's sites in the structure's order.", "Spin–orbit coupling is left out, which can move the gradients at and beside In. In our tests it moved some heavy elements' by next to nothing, and Bi's in Bi₂Se₃ by over half."], "caution": "Some of these results are doubtful; see the notes after them.", "structure": {"cell": {"a": 6.073, "c": 27.413}, "sites": [["La", "3a", 0, 0, 0], ["La", "6c", 0, 0, 0.1414], ["Cu", "6c", 0, 0, 0.3361], ["In", "3b", 0, 0, 0.5], ["In", "18h", 0.1628, 0.8372, 0.258]], "relaxed_in": "r²SCAN", "starting_structure": "a calculated one from the Alexandria database"}, "values": {"sites": {"La1": {"Vzz_1e21_V_per_m2": 5.22, "asymmetry": 0.0, "isotope": "139La", "quadrupole_coupling_size_MHz": 26.0, "highest_NQR_line_MHz": 5.57}, "La2": {"Vzz_1e21_V_per_m2": null}, "Cu": {"Vzz_1e21_V_per_m2": -0.2, "asymmetry": 0.0, "Vzz_axis": "along c", "isotope": "63Cu", "quadrupole_coupling_size_MHz": 1.06, "highest_NQR_line_MHz": 0.528}, "In1": {"Vzz_1e21_V_per_m2": 9.51, "asymmetry": 0.0, "isotope": "115In", "quadrupole_coupling_size_MHz": 177, "highest_NQR_line_MHz": 29.6}, "In2": {"Vzz_1e21_V_per_m2": 6.93, "asymmetry": 0.42, "isotope": "115In", "quadrupole_coupling_size_MHz": 129, "highest_NQR_line_MHz": 21.3}}}, "ground_state": {"method": "r²SCAN", "program": "dft", "energy_above_hull_meV_per_atom": 50, "magnetic_order": "none"}, "notes_on_the_results": {"notes": ["In 10²¹ V/m², Vzz comes out as −0.51 (asymmetry 0.00) at La2. That isn't given as a value, since it changes much with the k-points.", "At Cu, a coarser mesh of k-points changes the gradient by 7%.", "By Löwdin's projections, Cu's d orbitals hold 9.76 electrons, and dxy + dx²−y² − (dxz + dyz)/2 − dz² is +0.04, with z along the axis of Vzz. These counts move charge from anions to cations, so they compare only between sites with like neighbours, and to about 0.03 electron. A positive imbalance makes Vzz more positive, but uneven p orbitals, which aren't counted, often outweigh it.", "At La1, In1 and In2, a coarser mesh of k-points may change the gradient by up to a quarter, or by 0.04 × 10²¹ V/m² where it is small.", "The remaining notes are on the crystal's structure and ground state.", "Another structure of this formula, one from Alexandria in space group Cmmm, lies 22 meV per atom below the crystal."]}, "run_times": {"this_property": ["r²SCAN single point with electric field gradients (12 atoms, 864 k-points): 9 s on 16 vCPUs (AMD EPYC).", "r²SCAN single point with electric field gradients (12 atoms, 320 k-points): 25 s on 4 vCPUs (Intel Xeon).", "r²SCAN single point (12 atoms, 320 k-points): 64 s on 4 vCPUs (Intel Xeon).", "Together these used 8.3 vCPU-minutes."]}}